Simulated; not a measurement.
{"material": "amorphous SiO₂/largely crystalline HfO₂ with an oxide layer of 75% Ho and 25% Ba", "family": "dipole layers between amorphous silica and largely crystalline hafnia", "design": {"dopant": "Ba", "codopant": "Ho", "share": 75}, "added_cations_1e14_per_cm2": {"Ba": 1.81, "Ho": 5.44}, "method": "Learned potentials made this structure. NEP89 quenched the two films, and PET-MAD relaxed them, and then, with every mass set to 25 u, melted the middle of the stack at 5000 K, held it at 3200 K for 4.5 ps, cooled it to 1400 K in 9 ps and then to 100 K, and relaxed it. r²SCAN in our DFT code at 500 eV (PAW, Γ point, dipole correction) then relaxed it for up to 12 steps, towards 0.12 eV/Å. Atoms tagged 0 stayed where the potentials put them, and those tagged 2 moved as one body. The undoped stacks' and crystalline oxides' values were calculated beforehand in our DFT code, with the same PAW files. A threshold shift is the vacuum step of a blank, which is the same stack with a layer of HfO₂, less this stack's. The learned potential is poor for open 4f shells, so it melted Y in place of Ho, and only the DFT relaxation tells the two apart. There Ho is trivalent, with its 4f electrons held in the core, so their levels are left out of the gap.", "check_against_measurements": "This method missed its check: for six elements, differences between mean shifts were 0.32 V off, where 0.25 was allowed and predicting no change gives 0.44. That supports a large change's direction, and not its size. The other quantities are unchecked. No measured shift was compared for Ba. No measured shift was compared for Ho.", "limits": "There is no silicon channel, gate metal or fixed charge, and the layer was put at the interface by hand. The potentials have no explicit long-range electrostatics. PET-MAD's energies favour large dipoles more than r²SCAN's do, so it probably exaggerates differences between layers. The slab's free faces can set its gap. The melt's height is fixed by an assumed volume for each oxide, which the added thickness mostly repeats.", "note": "This is one small glass. Its step scatters from glass to glass by 0.6 to 1.2 V, depending on the layer, so only the mean of many is a prediction. A state's shares are as our DFT code divides it among the atoms, and another division would give other shares.", "caution": "Some of these results are doubtful; see the notes after them.", "zero_of_the_shifts": "The blank only adds HfO₂ to HfO₂, which should shift nothing, yet its vacuum step lies 0.26 ± 0.05 V from that of the stack with no layer, for an unknown cause. So the zero of these shifts is unsure by about that much, and those from the blank were mostly more negative than the measured ones.", "threshold_shift_of_all_cells_V": {"mean": -0.553, "standard_error": 0.078, "cells": 128, "mean_from_the_stack_with_no_layer": -0.289}, "r2SCAN": {"vacuum_step_hafnia_less_silica_eV": -0.978, "slab_gap_eV": 4.135, "highest_filled_state_shares": {"O": 0.94, "Si": 0.0, "Hf": 0.01, "Ba": 0.01, "Ho": 0.03}, "lowest_empty_state_shares": {"O": 0.39, "Si": 0.0, "Hf": 0.61, "Ba": 0.0, "Ho": 0.0}, "threshold_shift_V": -0.593, "largest_force_left_eV_per_angstrom": 0.069, "dopants": {"Ba": {"effective_coordination_number": 6.36, "oxygen_bond_angstrom": 2.812, "share_of_its_oxygens_on_Si": 0.62, "share_of_its_oxygens_on_Hf": 0.31}, "Ho": {"effective_coordination_number": 4.38, "oxygen_bond_angstrom": 2.193, "share_of_its_oxygens_on_Si": 0.26, "share_of_its_oxygens_on_Hf": 0.58}}, "Si_O_Si_bridges": 45, "oxygens_on_one_Si": 6, "O_O_bonds": 0}, "structure_from_the_learned_potentials": {"cell_angstrom": [10.5, 10.5, 29.0], "elements": "O Si Si O O Si Si O O Si O O O O O O Si Si O O O O O Si O O O O O Si O O Si Si Si O O O O O Si O Si O O Si O Si O O O O O O Si Si Si O Si O Si O O O O O Si Si Si O O O O O O O Hf O O Hf Hf O Hf O Hf O O Hf O O O Hf O O Hf O Hf O O Hf O O O O Hf O O O Hf Hf O O O Hf O Hf O Hf O O O Hf O Hf O Hf O O O Hf O O Hf O O Hf O Hf O O O Hf O O Ba Ho Ho Ho O Ho O Ho O O Ba O O O O Ho O O O", "tags": "0111011010010010000011001111000001011000110100110100011000110100110110001221211212112121121222211112112222122112222121112112211212111221221121221111111111111111111", "positions_angstrom": [[3.617, 1.126, 7.2], [10.492, 2.183, 11.377], [8.03, 0.939, 12.821], [7.858, 0.304, 9.942], [2.63, 7.328, 5.373], [6.647, 5.616, 11.922], [2.957, 1.37, 11.292], [6.095, 4.151, 5.61], [6.664, 8.533, 10.962], [1.507, 3.139, 5.996], [9.418, 0.23, 5.827], [1.303, 7.878, 9.59], [2.141, 4.634, 5.757], [0.182, 6.115, 5.819], [6.075, 2.855, 9.972], [10.441, 2.784, 5.664], [6.279, 2.517, 5.8], [1.749, 6.162, 6.149], [7.219, 9.412, 6.679], [8.988, 1.961, 7.75], [3.213, 10.44, 11.979], [9.424, 1.773, 12.527], [2.459, 2.173, 5.099], [8.832, 9.543, 6.78], [4.932, 6.77, 15.669], [4.176, 8.36, 10.931], [9.202, 8.368, 10.274], [9.587, 4.995, 13.374], [9.32, 8.074, 6.384], [2.61, 7.685, 8.469], [4.846, 8.746, 6.14], [6.202, 2.205, 7.399], [6.778, 5.261, 6.601], [8.009, 9.366, 10.783], [9.443, 6.507, 6.755], [10.222, 1.383, 9.992], [6.733, 1.684, 12.176], [1.699, 2.822, 7.591], [9.465, 6.393, 8.387], [7.808, 2.2, 5.349], [9.573, 5.059, 11.781], [5.655, 6.242, 10.754], [3.26, 8.761, 5.916], [10.461, 6.217, 10.965], [5.09, 1.649, 5.084], [9.194, 1.832, 6.125], [2.904, 1.515, 9.666], [3.805, 8.967, 12.437], [9.324, 9.931, 8.278], [8.057, 5.214, 11.21], [3.969, 6.852, 8.782], [2.619, 8.9, 7.394], [6.53, 4.688, 8.1], [1.526, 1.916, 11.844], [5.729, 2.761, 11.549], [3.077, 2.262, 8.227], [6.088, 8.315, 7.046], [6.265, 6.781, 6.556], [10.221, 7.242, 9.691], [10.348, 3.765, 11.127], [3.602, 1.123, 5.569], [4.163, 2.356, 11.782], [8.343, 5.433, 6.256], [1.749, 6.509, 7.757], [8.318, 9.928, 12.281], [6.86, 6.394, 13.303], [5.746, 3.326, 8.478], [9.071, 0.863, 8.981], [5.461, 7.754, 10.096], [5.972, 8.356, 8.679], [3.092, 10.142, 5.066], [4.138, 3.494, 8.327], [0.072, 9.161, 15.404], [0.237, 7.892, 21.91], [0.286, 9.643, 23.865], [9.304, 9.632, 19.986], [1.652, 9.641, 22.39], [3.292, 9.478, 16.566], [1.942, 6.426, 16.342], [6.9, 2.634, 22.409], [10.419, 7.939, 19.84], [5.489, 0.889, 21.92], [8.107, 2.61, 18.219], [4.122, 2.711, 19.893], [9.492, 4.385, 23.501], [8.753, 2.624, 16.335], [8.344, 9.639, 23.93], [10.49, 4.35, 19.775], [7.779, 0.891, 14.376], [8.012, 4.384, 22.122], [3.497, 3.061, 16.694], [6.9, 6.135, 22.408], [3.087, 9.639, 23.924], [8.346, 6.138, 23.93], [1.651, 2.64, 22.387], [6.641, 9.664, 20.2], [5.3, 8.029, 19.832], [1.427, 0.895, 18.245], [9.392, 2.557, 19.794], [6.904, 9.636, 22.404], [1.374, 9.633, 20.247], [4.165, 9.742, 20.016], [5.53, 2.634, 23.881], [5.485, 4.384, 21.922], [1.65, 6.141, 22.39], [2.766, 7.892, 22.106], [9.28, 6.174, 20.02], [8.015, 7.886, 22.117], [9.49, 7.887, 23.5], [5.434, 4.269, 19.824], [6.437, 6.115, 20.194], [5.486, 7.88, 21.922], [8.345, 2.634, 23.934], [9.493, 0.888, 23.499], [5.531, 6.133, 23.881], [2.754, 9.673, 18.465], [0.235, 4.39, 21.909], [5.3, 0.959, 19.756], [6.66, 0.966, 18.203], [9.104, 4.5, 18.226], [0.288, 2.64, 23.866], [2.668, 2.571, 18.426], [6.683, 2.654, 20.233], [4.234, 4.388, 23.502], [5.53, 9.637, 23.871], [2.337, 6.189, 18.334], [1.369, 6.167, 20.196], [2.769, 0.889, 22.104], [6.188, 3.605, 15.242], [4.234, 7.888, 23.502], [1.387, 4.312, 18.312], [6.541, 7.867, 18.287], [0.05, 0.824, 19.748], [2.765, 4.393, 22.106], [0.286, 6.138, 23.867], [7.827, 9.598, 18.428], [0.24, 0.894, 21.908], [4.235, 0.887, 23.501], [9.203, 0.672, 18.04], [1.362, 2.612, 20.268], [8.017, 0.887, 22.114], [7.894, 6.142, 18.454], [3.088, 2.64, 23.917], [3.088, 6.142, 23.922], [2.766, 5.934, 11.185], [9.297, 0.365, 15.817], [6.667, 7.762, 15.006], [10.342, 7.408, 16.368], [4.838, 9.072, 13.706], [8.154, 4.297, 15.033], [9.085, 7.856, 18.165], [3.153, 7.914, 15.186], [6.571, 4.327, 18.097], [1.132, 8.003, 18.209], [5.181, 1.035, 15.781], [3.642, 7.687, 18.785], [5.852, 4.211, 12.244], [7.648, 9.461, 16.354], [2.699, 7.886, 12.959], [4.892, 4.693, 16.452], [8.118, 6.26, 16.206], [4.032, 5.087, 18.616], [3.955, 0.891, 18.224]]}, "structure_after_r2SCAN": {"cell_angstrom": [10.5, 10.5, 29.0], "elements": "O Si Si O O Si Si O O Si O O O O O O Si Si O O O O O Si O O O O O Si O O Si Si Si O O O O O Si O Si O O Si O Si O O O O O O Si Si Si O Si O Si O O O O O Si Si Si O O O O O O O Hf O O Hf Hf O Hf O Hf O O Hf O O O Hf O O Hf O Hf O O Hf O O O O Hf O O O Hf Hf O O O Hf O Hf O Hf O O O Hf O Hf O Hf O O O Hf O O Hf O O Hf O Hf O O O Hf O O Ba Ho Ho Ho O Ho O Ho O O Ba O O O O Ho O O O", "tags": "0111011010010010000011001111000001011000110100110100011000110100110110001221211212112121121222211112112222122112222121112112211212111221221121221111111111111111111", "positions_angstrom": [[3.617, 1.126, 7.2], [10.398, 2.204, 11.308], [7.89, 0.956, 12.728], [7.817, 0.287, 9.91], [2.63, 7.328, 5.373], [6.648, 5.656, 11.861], [2.881, 1.493, 11.289], [6.095, 4.151, 5.61], [6.677, 8.459, 10.938], [1.507, 3.139, 5.996], [9.418, 0.23, 5.827], [1.309, 7.905, 9.572], [2.141, 4.634, 5.757], [0.182, 6.115, 5.819], [6.067, 2.848, 9.96], [10.441, 2.784, 5.664], [6.279, 2.517, 5.8], [1.749, 6.162, 6.149], [7.219, 9.412, 6.679], [8.988, 1.961, 7.75], [3.231, 10.585, 11.967], [9.252, 1.838, 12.398], [2.459, 2.173, 5.099], [8.832, 9.543, 6.78], [4.806, 6.811, 15.409], [4.164, 8.502, 10.813], [9.217, 8.384, 10.272], [9.56, 4.974, 13.212], [9.32, 8.074, 6.384], [2.61, 7.685, 8.469], [4.846, 8.746, 6.14], [6.202, 2.205, 7.399], [6.778, 5.261, 6.601], [7.986, 9.348, 10.76], [9.443, 6.507, 6.755], [10.218, 1.316, 9.971], [6.509, 1.56, 12.101], [1.699, 2.822, 7.591], [9.465, 6.393, 8.387], [7.808, 2.2, 5.349], [9.529, 5.074, 11.629], [5.544, 6.254, 10.782], [3.26, 8.761, 5.916], [10.493, 6.219, 10.906], [5.09, 1.649, 5.084], [9.194, 1.832, 6.125], [2.85, 1.553, 9.665], [3.8, 9.08, 12.318], [9.324, 9.931, 8.278], [8.031, 5.35, 11.052], [3.969, 6.852, 8.782], [2.619, 8.9, 7.394], [6.53, 4.688, 8.1], [1.427, 1.986, 11.837], [5.659, 2.785, 11.518], [3.077, 2.262, 8.227], [6.088, 8.315, 7.046], [6.265, 6.781, 6.556], [10.23, 7.268, 9.666], [10.216, 3.757, 10.934], [3.602, 1.123, 5.569], [4.046, 2.564, 11.735], [8.343, 5.433, 6.256], [1.749, 6.509, 7.757], [8.26, 9.941, 12.251], [6.9, 6.413, 13.241], [5.746, 3.326, 8.478], [9.042, 0.852, 8.971], [5.421, 7.752, 10.068], [5.972, 8.356, 8.679], [3.092, 10.142, 5.066], [4.138, 3.494, 8.327], [0.097, 9.331, 15.14], [0.142, 8.007, 21.538], [0.191, 9.758, 23.492], [9.229, 9.746, 19.656], [1.557, 9.757, 22.017], [3.26, 9.605, 16.235], [1.765, 6.543, 15.984], [6.806, 2.75, 22.036], [10.349, 8.049, 19.489], [5.394, 1.005, 21.547], [8.018, 2.711, 17.882], [4.039, 2.819, 19.522], [9.397, 4.501, 23.128], [8.756, 2.736, 16.044], [8.25, 9.754, 23.558], [10.402, 4.461, 19.409], [7.647, 0.97, 14.274], [7.917, 4.5, 21.749], [3.406, 3.169, 16.321], [6.806, 6.251, 22.036], [2.992, 9.755, 23.552], [8.251, 6.254, 23.558], [1.556, 2.756, 22.015], [6.551, 9.762, 19.831], [5.215, 8.135, 19.447], [1.332, 1.01, 17.861], [9.31, 2.67, 19.447], [6.809, 9.752, 22.031], [1.296, 9.75, 19.875], [4.084, 9.843, 19.639], [5.436, 2.75, 23.508], [5.39, 4.5, 21.549], [1.556, 6.257, 22.017], [2.672, 8.007, 21.733], [9.202, 6.273, 19.699], [7.92, 8.002, 21.744], [9.396, 8.003, 23.127], [5.335, 4.372, 19.464], [6.345, 6.237, 19.82], [5.391, 7.996, 21.549], [8.25, 2.75, 23.561], [9.398, 1.003, 23.126], [5.436, 6.248, 23.508], [2.669, 9.787, 18.112], [0.14, 4.505, 21.536], [5.216, 1.065, 19.381], [6.578, 1.062, 17.827], [9.002, 4.613, 17.888], [0.193, 2.756, 23.493], [2.58, 2.683, 18.055], [6.594, 2.763, 19.862], [4.139, 4.504, 23.13], [5.435, 9.752, 23.499], [2.238, 6.29, 17.96], [1.292, 6.284, 19.819], [2.674, 1.004, 21.731], [6.17, 3.672, 15.003], [4.139, 8.003, 23.13], [1.288, 4.423, 17.94], [6.441, 7.987, 17.88], [-0.024, 0.941, 19.39], [2.67, 4.509, 21.734], [0.192, 6.254, 23.494], [7.776, 9.704, 18.098], [0.145, 1.01, 21.536], [4.14, 1.003, 23.128], [9.123, 0.781, 17.724], [1.283, 2.722, 19.89], [7.923, 1.002, 21.741], [7.813, 6.252, 18.147], [2.993, 2.755, 23.544], [2.993, 6.257, 23.549], [2.733, 5.983, 11.21], [9.3, 0.497, 15.55], [6.583, 7.843, 14.875], [10.233, 7.586, 16.049], [4.851, 9.121, 13.56], [8.11, 4.434, 14.841], [9.005, 7.954, 17.875], [3.065, 7.987, 14.973], [6.48, 4.42, 17.751], [1.047, 8.127, 17.845], [5.077, 1.129, 15.424], [3.557, 7.784, 18.401], [5.974, 4.198, 12.207], [7.74, 9.487, 16.044], [2.66, 8.015, 12.793], [4.836, 4.753, 16.144], [8.032, 6.384, 15.948], [3.929, 5.181, 18.259], [3.859, 1.011, 17.873]]}, "notes_on_the_results": {"known_limit": "Where our DFT code holds a lanthanide's 4f shell in the core, it uses pslibrary's PAW files with an added f projector. That projector was set by agreement with VASP, so a repeat in VASP isn't wholly independent. "}, "run_times": ["melt and quench of 2 cells with the learned potential PET-MAD, 64 runs (163 atoms): 2,783 to 5,676 s each on 4 vCPUs (AMD EPYC, Intel Xeon).", "r²SCAN relaxation in our DFT code, 128 runs (163 atoms): 131 to 1,271 s each on 16 vCPUs (AMD EPYC, Intel Xeon).", "HSE06 single point in our DFT code, 4 runs (163 atoms): 660 to 1,453 s each on 16 vCPUs (Intel Xeon)."]}